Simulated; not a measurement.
{"formula": "Gd6PuO12", "space_group": "R-3", "property": "Mössbauer parameters", "of": {"nucleus": "155Gd"}, "method": {"name": "r²SCAN", "program": "dft", "known_error": "In our tests its isomer shifts missed 17 measured ones by 0.02 mm/s on average, of a range of 0.7."}, "notes": ["The parameters are for atoms at rest. Velocities are for the γ ray of 86.5 keV. They are calculated without the U, on the structure and in the magnetic order that r²SCAN+U gave. The coupling is eQVzz, for the ground level's tabulated quadrupole moment Q of +1270 mb (Stone, IAEA, INDC(NDS)-0833, 2021).", "The isomer shift is against a source in SmPd₃, from the density at the nucleus by a straight line that is fitted to the measured shifts of 17 sites. Thirteen of those sites are in closely related silicides, and none is in an oxide. In our tests on three metals, Vzz was 0.4 to 1.6 times the measured one.", "Spin–orbit coupling is left out, which can move the gradients at and beside Gd and Pu. In our tests it moved some heavy elements' by next to nothing, and Bi's in Bi₂Se₃ by over half.", "The gradients are those of the magnetic state, whose order, uneven filling of the orbitals or slight distortion can give a site a gradient or an asymmetry that the structure's symmetry forbids.", "A range runs over a site's atoms, which the magnetic state makes differ.", "The remaining notes are on the crystal's structure and ground state.", "r²SCAN+U can choose the wrong magnetic order, or give one to a crystal that really has none."], "caution": "The crystal's structure or ground state is in some doubt; see the notes after the results.", "structure": {"cell": {"a": 10.038, "c": 9.528}, "sites": [["Gd", "18f", 0.041, 0.2533, 0.6429], ["Pu", "3a", 0, 0, 0], ["O", "18f", 0.0327, 0.2226, 0.4], ["O", "18f", 0.0401, 0.1948, 0.8891]], "relaxed_in": "r²SCAN+U (U = 1 eV on Pu)", "starting_structure": "a guess, made by putting other elements into another crystal's structure, and relaxing or resizing it with learned potentials"}, "values": {"sites": {"Gd": {"isomer_shift_mm_per_s": 0.53, "quadrupole_coupling_mm_per_s": {"from": -9.59, "to": -9.3}, "Vzz_1e21_V_per_m2": {"from": -21.8, "to": -21.1}, "asymmetry": {"from": 0.33, "to": 0.47}, "Vzz_axis": "towards a neighbouring O"}}}, "ground_state": {"method": "r²SCAN+U", "program": "dft", "energy_above_hull_meV_per_atom": 0, "magnetic_order": "antiferromagnetic"}, "notes_on_the_results": {"notes": ["No hyperfine field is given, since in our tests at Eu and Gd its contact part was 3 to 8 times the whole measured field.", "The remaining notes are on the crystal's structure and ground state.", "The ground state's moments on plutonium are the spins alone, without the orbital moments that spin–orbit coupling brings. The real moments on plutonium, and their order, may be quite different, or they may vanish.", "An order of the f orbitals strains the crystal by up to 0.2% and shifts atoms by up to 0.02 Å, which is averaged out in the structure that is given.", "The electrons with a U may settle in several states, and this is the lowest that a search found in this cell."]}, "run_times": {"this_property": ["r²SCAN single point, 2 runs (38 atoms, spin-polarised): 99 s (18 k-points) and 5.0 min (96 k-points) on 16 vCPUs (Intel Xeon).", "r²SCAN single point with electric field gradients (38 atoms, 96 k-points, spin-polarised): 7.3 min on 16 vCPUs (Intel Xeon).", "Together these used 3.7 vCPU-hours."]}}